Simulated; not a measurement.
{"formula": "Eu2NiO4", "space_group": "I4/mmm", "property": "magnetic ground state among collinear orders", "method": {"name": "r²SCAN+U (U = 2.4 eV on Ni)", "program": "dft", "known_error": "On oxides and halides with a U in our tests, it told rightly whether a magnet has a net moment or is an antiferromagnet in 158 of 184, missed measured ordered moments by 0.3 μB on average, and gave an order to 10 of 11 that really have none. Its competing phases and elements may have used any of our builds. Put on one zero, their energies agreed within 0.13 meV per atom in nine of ten, but about one magnetic run in fifty ended in another state."}, "notes": ["The moments are spins alone, and a site's is that within a sphere whose radius is about 0.4 of its atom's shortest bond.", "A label such as O2 counts that element's sites, in the structure's order.", "The polarisation is averaged over about 0.1 eV.", "Moments that are too large can reverse the polarisation's sign, as they do in iron.", "Eu's filled 4f levels lie too high, and can add states of one spin at the Fermi level, so the polarisation may be far too large.", "r²SCAN puts Eu's filled 4f levels too high, which narrows the gap of a compound of divalent Eu or closes it, and its volume can be 5% too small. It also binds trivalent Eu too weakly, by about 0.6 eV for each Eu atom beyond its usual error, in our test against measurement."], "caution": "Some of these results are doubtful; see the notes after them.", "structure": {"cell": {"a": 3.748, "c": 12.29}, "sites": [["Eu", "4e", 0, 0, 0.3601], ["Ni", "2a", 0, 0, 0], ["O", "4c", 0, 0.5, 0], ["O", "4e", 0, 0, 0.1736]], "relaxed_in": "r²SCAN+U (U = 2.4 eV on Ni)", "starting_structure": "a calculated one from the Alexandria database"}, "values": {"magnetic_order": "ferrimagnetic", "kind_of_order_is_decided_in_this_method": true, "net_moment_μB_per_formula_unit": 11.2, "magnetisation_T": 1.51, "site_moments_μB": {"Eu": 6.16, "Ni": -1.31, "O2": -0.12}, "spin_polarisation_at_fermi_level_percent": 85, "list_of_orders": [{"order": "the ground state's order (spins opposed in none of the Ni–Ni pairs at 3.75 Å, none at 6.69 Å, all of the Eu–Ni pairs at 3.16 Å and all at 4.43 Å)", "energy_meV_per_magnetic_atom": -12.5}, {"order": "parallel spins", "energy_meV_per_magnetic_atom": 0}, {"order": "spins opposed in none of the Ni–Ni pairs at 3.75 Å, all at 6.69 Å, all of the Eu–Ni pairs at 3.16 Å and none at 4.43 Å", "energy_meV_per_magnetic_atom": 3.1}, {"order": "spins opposed in all of the Ni–Ni pairs at 3.75 Å, half at 6.69 Å, half of the Eu–Ni pairs at 3.16 Å and none at 4.43 Å", "energy_meV_per_magnetic_atom": 67}]}, "ground_state": {"method": "r²SCAN+U", "program": "dft", "energy_above_hull_meV_per_atom": 68}, "notes_on_the_results": {"notes": ["By their coarse meshes of k-points, the list's energies can be several meV off.", "Another structure of this formula, one from the Materials Project in space group Cmce, lies 12 meV per atom below the crystal.", "Its Eu has a moment of about 6 μB, which marks it as trivalent, or nearly so. The real trivalent ion has no moment in its ground state, since its orbital moment, which is left out here, cancels its spin. r²SCAN+U also puts its one empty majority-spin 4f level at or just above the Fermi level, which closes any real gap or makes it far too narrow.", "Spins are opposed in all of the Eu–Ni pairs at 3.16 Å and in none of the Eu–Eu pairs at 3.44 Å. The pairs of Ni spins that O bridges at over 140° are Ni–O–Ni at 3.75 Å (180°).", "This is the lowest state found from 22 collinear starts. The list's distances and energies, per Eu or Ni atom, are from rougher runs with fewer k-points, on one structure close to the final one. With the two compared states relaxed and with the full k-points, this state lies 11.7 meV per Eu or Ni atom below parallel spins. The list leaves out further states, from +9.9 up.", "The starting structure's symmetry leaves electrons in a partly filled degenerate level, so strains that split it were tried too, and led to this state. Parallel spins weren't found with the same distortion, so the small difference between the two may hold more than a coupling of the spins.", "The electrons with a U may settle in several states, and this is the lowest that a search found in this cell.", "It isn't a half-metal: the majority spin has a gap of 0.10 eV, but the Fermi level lies 0.07 eV above it.", "The crystal comes out as a metal with its U, which suits insulators: a U favours moments, and an order of charges or orbitals that would open a gap can be missed."]}}